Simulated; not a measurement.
{"formula": "ZnGeP2", "space_group": "I-42d", "property": "point defect", "of": {"defect": "Al on Zn's site"}, "method": {"name": "HSE06 supercell at one k-point, with the atoms held where r²SCAN left them after a search in PBEsol, and corrected for its size", "program": "VASP 6.6.1, with our DFT code for the band gap and the permittivities, and pydefect 0.10.1 for the correction", "known_error": "Twenty donors' levels were 0.13 eV from measured ones on average, but the eight deeper than 0.1 eV were 0.3 off and the worst 1.2."}, "notes": ["Charges from +1 to −1 were calculated, in a supercell of 48 atoms whose images lie 10.1 Å apart. There, at one mean-value k-point, away from Γ, VASP relaxed seven defect structures with PBEsol, and then, with r²SCAN, the best at each charge that the defect held. A relaxation stops, often at its first step in the second functional, once it is predicted to gain under 4 meV more in the first or 8 meV in the second, and that gain is counted. One that runs out of steps may have up to 50 meV left. The size correction (after Kumagai and Oba) uses a static permittivity of 12.1 to 12.4 by axis.", "A DX centre isn't ruled out, since the search has missed that deep state of charge −1 in other such donors. Only the nearest neighbours are listed, so longer bonds may be left out.", "A shallow level's depth isn't the hybrid's own, since the model takes its mass and permittivity from the study in r²SCAN.", "The remaining notes are on the crystal's structure and ground state.", "The gap in r²SCAN is typically 20 to 30% too narrow, by our tests."], "caution": "Some of these results are doubtful; see the notes after them.", "structure": {"cell": {"a": 5.447, "c": 10.73}, "sites": [["Zn", "4a", 0, 0, 0], ["Ge", "4b", 0, 0, 0.5], ["P", "8d", 0.2542, 0.25, 0.125]], "relaxed_in": "r²SCAN", "starting_structure": "a measured one from the Crystallography Open Database"}, "values": {"host_band_gap_eV": 1.89, "stable_charges": [1, 0], "further_charges_may_be_stable": true, "transition_levels": [{"charges": "+1/0", "above_valence_band_eV": 1.85, "below_conduction_band_eV": 0.03, "kind": "shallow donor"}]}, "ground_state": {"method": "r²SCAN", "program": "our DFT code", "energy_above_hull_meV_per_atom": 0, "magnetic_order": "none"}, "notes_on_the_results": {"notes": ["VASP then ran HSE06 on two of the defect's structures and on the perfect cell, with the atoms held. Those are the states that were stable in r²SCAN or might become so, and the hybrid hasn't tested any other charge. The valence-band top is the perfect cell's highest level, moved by r²SCAN's step from its k-point to the true top, and the gap of 1.9 eV is HSE06's by our DFT code.", "As the Fermi level rises through the gap, the defect's charge goes from +1 to 0. (+1/0) is shallow: no deeper state of its electron was found, and a hydrogen-like model with a calculated band mass of 0.38 free-electron masses binds it by roughly 0.034 eV. No negative state was found to be stable in the gap.", "Counting from the valence-band top, the study from r²SCAN's energies, in the same gap, has (+1/0) shallow, about 0.034 eV from the conduction-band bottom by a hydrogen-like model.", "At a charge of +1, it has 4 P at 2.37 Å, where Zn had 4 P at 2.36 Å.", "In HSE06 some of the charge is in a band at a charge of 0, so that state is left out.", "These further numbers aren't settled. A state at a charge of 0 isn't counted, since some of the charge is in a band. If it is counted, then by HSE06's own states, at +1 and 0, (+1/0) lies 0.05 eV inside the conduction band. The energy of so spread an electron depends on the cell. At its one k-point, the perfect crystal's lowest empty level lies 0.51 eV above the conduction-band bottom, and the electron gains up to 0.14 eV by exchange with itself.", "The remaining notes are on the crystal's structure and ground state.", "Learned potentials relaxed some other structures of this formula and put them higher, and DFT didn't calculate them, so one may still be lower."]}, "run_times": {"this_property": ["Our DFT code, r²SCAN single point (8 atoms, 75 k-points): 3 s on 4 vCPUs (AMD EPYC).", "Our DFT code, HSE06 single point with band energies (8 atoms, 5×5×5 k-mesh, bands at 3 k-points): 34 s on 16 vCPUs (AMD EPYC).", "Our DFT code, r²SCAN single point with band energies (8 atoms, 147 k-points, bands at 4 k-points): 4 s on 4 vCPUs (AMD EPYC).", "Our DFT code, r²SCAN DFPT Γ-point phonons, permittivity and Born charges with their ground state (8 atoms, 5×5×5 k-mesh, 6×6×6 k-mesh for the field's response in a reduced basis): 2.2 min on 16 vCPUs (Intel Xeon).", "pydefect, finite-size charge corrections, 8 runs: 2 s each on 4 vCPUs (Intel Xeon), summing to 16 s.", "Its runs, timed or not, include those on the perfect crystal, and the semilocal search for the defect's structures."]}}